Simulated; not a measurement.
{"formula": "C16H10F4O2S2", "space_group": "C2/c", "property": "electric field gradients and quadrupole couplings", "method": {"name": "r²SCAN+rVV10", "program": "dft", "known_error": "In our tests on 74 crystals, 83 quadrupole couplings of various elements lay typically 10% from the measured ones, and within 25% four times in five, though small ones can be far off."}, "notes": ["The gradients are for atoms at rest. Vzz is the tensor's principal value of largest size. A coupling is the size of eQVzz/h, for the isotope's tabulated quadrupole moment Q (Stone, IAEA, INDC(NDS)-0833, 2021). A site's number counts its element's sites in the structure's order.", "Our tests had no ²H. Where water or a CH₃, NH₃ or NH₄ group turns, a measured coupling is an average, and can be far smaller.", "The remaining notes are on the crystal's structure and ground state.", "In a crystal of molecules, the gap in r²SCAN+rVV10 was typically 35 to 45% narrower than by G₀W₀ in our tests."], "values": {"sites": {"C1": {"Vzz_1e21_V_per_m2": 2.03, "asymmetry": 0.63}, "C2": {"Vzz_1e21_V_per_m2": -4.56, "asymmetry": 0.72}, "C3": {"Vzz_1e21_V_per_m2": 1.32, "asymmetry": 0.37}, "C4": {"Vzz_1e21_V_per_m2": 1.25, "asymmetry": 0.58}, "C5": {"Vzz_1e21_V_per_m2": -2.48, "asymmetry": 0.53}, "C6": {"Vzz_1e21_V_per_m2": 3.34, "asymmetry": 0.24}, "C7": {"Vzz_1e21_V_per_m2": -2.25, "asymmetry": 0.64}, "C8": {"Vzz_1e21_V_per_m2": 4.68, "asymmetry": 0.23}, "H1": {"Vzz_1e21_V_per_m2": 2.77, "asymmetry": 0.05, "isotope": "2H", "quadrupole_coupling_size_MHz": 0.191, "highest_NQR_line_MHz": 0.146}, "H2": {"Vzz_1e21_V_per_m2": 2.73, "asymmetry": 0.04, "isotope": "2H", "quadrupole_coupling_size_MHz": 0.189, "highest_NQR_line_MHz": 0.143}, "H3": {"Vzz_1e21_V_per_m2": 2.79, "asymmetry": 0.05, "isotope": "2H", "quadrupole_coupling_size_MHz": 0.193, "highest_NQR_line_MHz": 0.147}, "H4": {"Vzz_1e21_V_per_m2": 2.72, "asymmetry": 0.06, "isotope": "2H", "quadrupole_coupling_size_MHz": 0.188, "highest_NQR_line_MHz": 0.144}, "H5": {"Vzz_1e21_V_per_m2": 2.43, "asymmetry": 0.04, "isotope": "2H", "quadrupole_coupling_size_MHz": 0.168, "highest_NQR_line_MHz": 0.128}, "O": {"Vzz_1e21_V_per_m2": -17.6, "asymmetry": 0.25, "Vzz_axis": "at 90° to its shortest bond (to C)", "isotope": "17O", "quadrupole_coupling_size_MHz": 10.9, "highest_NQR_line_MHz": 3.22}, "S": {"Vzz_1e21_V_per_m2": 15.5, "asymmetry": 0.46, "isotope": "33S", "quadrupole_coupling_size_MHz": 26.0, "highest_NQR_line_MHz": 13.5}, "F1": {"Vzz_1e21_V_per_m2": 27.4, "asymmetry": 0.03}, "F2": {"Vzz_1e21_V_per_m2": 27.2, "asymmetry": 0.03}}}, "structure": {"cell": {"a": 20.753, "b": 7.914, "c": 9.672, "beta": 111.42}, "sites": [["C", "8f", 0.0328, 0.1192, 0.3028], ["C", "8f", 0.0354, 0.0703, 0.8154], ["C", "8f", 0.064, 0.4597, 0.172], ["C", "8f", 0.0875, 0.235, 0.3791], ["C", "8f", 0.1006, 0.388, 0.3222], ["C", "8f", 0.1393, 0.1941, 0.5176], ["C", "8f", 0.1899, 0.3157, 0.5672], ["C", "8f", 0.2506, 0.3103, 0.7012], ["H", "8f", 0.0083, 0.4702, 0.1457], ["H", "8f", 0.0708, 0.3751, 0.0891], ["H", "8f", 0.0838, 0.4161, 0.66], ["H", "8f", 0.1404, 0.0797, 0.58], ["H", "8f", 0.2472, 0.3007, 0.2276], ["O", "8f", 0.2033, 0.0837, 0.2649], ["S", "8f", 0.1747, 0.4803, 0.4412], ["F", "8f", 0.0327, 0.1359, 0.9437], ["F", "8f", 0.0882, 0.1509, 0.7922]], "relaxed_in": "r²SCAN+rVV10", "starting_structure": "a measured one from the Crystallography Open Database"}, "ground_state": {"method": "r²SCAN+rVV10", "program": "dft", "energy_above_hull_meV_per_atom": 312, "magnetic_order": "none"}, "notes_on_the_results": {"notes": ["By Löwdin's projections, O's p orbital along the axis of Vzz holds 1.85 electrons, and the two across it 1.44 each on average. These counts move charge from anions to cations, so they compare only between sites with like neighbours, and to about 0.03 electron. In our tests such counts followed large changes of a gradient, but not always those of about 10%.", "The remaining notes are on the crystal's structure and ground state.", "Its volume ends 6% smaller than in the measured structure from which it began. The calculation leaves out thermal and zero-point expansion."]}, "run_times": {"this_property": ["r²SCAN+rVV10 single point with electric field gradients (68 atoms, 60 k-points): 23 s on 16 vCPUs (AMD EPYC).", "r²SCAN+rVV10 single point (68 atoms, 60 k-points): 51 s on 16 vCPUs (Intel Xeon).", "Together these used 20 vCPU-minutes."]}}